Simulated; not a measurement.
{"title": "Cd dissolved in Ta₂C", "series": ["Cd in conducting carbides, between the sites", "Cd in conducting carbides, on a metal's site", "Cd in conducting carbides, on a non-metal's site", "Guests in Ta₂C, between the sites", "Guests in Ta₂C, on the C site", "Guests in Ta₂C, on the Ta site"], "method": "Plane-wave PAW DFT in our DFT code, in a neutral periodic cell of the ideal crystal, of fixed size, at 0 K, with no zero-point energy or spin–orbit coupling. The learned potentials PET-MAD-S 1.6 and PET-OMat-S 1.0 proposed starting structures, and give none of the values. r²SCAN relaxed them with quicker settings: a 2×2×2 k-mesh, a smearing of 0.2 eV, coarser grids, larger cores for a host's late metals, and plane waves that fade out around 390 eV. r²SCAN's energies are single points at those structures, on a 6×6×6 mesh (interpolated from a coarser one) with that cutoff at 390 eV and a search for lower electronic and magnetic states, and are extrapolated from a smearing of 0.1 eV to none. PBEsol, RPBE and optB86b-vdW gave single points on the coarse mesh, with spin only where r²SCAN has moments and with those structures stretched to each one's own lattice, and take r²SCAN's correction for the mesh. Tantalum has 13 valence electrons.", "definitions": "A solution energy is that of putting one guest atom in the crystal, and is positive where that costs energy. The guest comes from hexagonal close-packed Cd. A removed host atom goes to a reservoir at either of two limits. Each is where the host meets that pure element (body-centred cubic Ta; diamond) or, if that comes first, where the other element's vacancies cost nothing. Each method has its own limits, which are named as in r²SCAN. These are outer bounds, which ignore antisites, the host's other compounds and any that the guest would form. A relaxation volume is by how much the defect would swell the crystal at a fixed shape (which the bulk modulus also assumes), from the cell's pressure. The strain energy is roughly what that swelling would take off the solution energy, and hasn't been taken off. A route's highest saddle includes the making of any vacancy, and so is its activation energy in equilibrium, along its easiest direction. Routes and sites that aren't listed aren't compared, and may be lower.", "known_errors": "These solution energies haven't been checked against measurements. Interstitials' barriers in compounds haven't been checked against measurements. In compounds, activation energies were on average 51% off the measured ones, and 9 of 10 were too high. That misses our mark for the values. In tests, a final mesh 1.6 times as dense moved 9 solution energies by 0.03 eV on average (0.9% of their size, and 0.06 eV at most). Cells of twice the size moved 15 solution energies by 0.05 eV on average (1.4% of their size, and 0.19 eV at most). VASP in our DFT code's place moved 9 solution energies by 0.01 eV on average (0.3% of their size, and 0.03 eV at most).", "doubts": ["Some of these results are doubtful; see the notes after them."], "host": {"name": "Ta₂C", "structure": "anti-CdI₂ type", "space_group": "P-3m1 (164)", "r²SCAN lattice constants, Å": [3.11, 3.11, 4.942], "r²SCAN bulk modulus, GPa": 270, "supercell": "108 sites, at least 11.85 Å from their images", "formation energy, eV per atom": {"r²SCAN": -0.73, "PBEsol": -0.67, "RPBE": -0.66, "optB86b-vdW": -0.66}, "r²SCAN mean Bader charges, e": {"Ta": 1.0, "C": -2.01}, "r²SCAN chemical potentials, in eV from the pure elements'": {"Ta-rich": {"Ta": 0.0, "C": -2.19}, "C-rich": {"Ta": -1.1, "C": 0.0}}}, "sites": {"on the Ta site": {"solution energy, eV": {"against pure Ta": {"r²SCAN": 3.72, "PBEsol": 3.75, "RPBE": 3.77, "optB86b-vdW": 3.69}, "Ta-rich": {"r²SCAN": 3.72, "PBEsol": 3.75, "RPBE": 3.77, "optB86b-vdW": 3.69}, "C-rich": {"r²SCAN": 2.63, "PBEsol": 2.75, "RPBE": 2.78, "optB86b-vdW": 2.69}}, "agreement": "r²SCAN, PBEsol, RPBE and optB86b-vdW put its value against pure Ta from 3.69 to 3.77 eV, a spread of 2% of r²SCAN's value.", "in r²SCAN": {"guest's nearest atoms' distances, Å": {"C": [2.48, 2.48, 2.48], "Ta": [2.86, 2.86, 2.86, 3.09, 3.09, 3.09, 3.09, 3.09, 3.09]}, "guest's moment, μB": 0.0, "relaxation volume, Å³": 3.1, "those distances in the perfect crystal, Å": {"C": [2.19, 2.19, 2.19]}, "guest's distance from the site, Å": 0.29, "largest move of a host atom, Å": 0.11, "strain energy of the fixed cell, eV": 0.01, "atoms around the guest (x y z from it, Å)": "C 0.00 1.88 1.62; C 1.62 -0.94 1.62; C -1.62 -0.94 1.62; Ta 1.59 0.92 -2.19; Ta 0.00 -1.84 -2.19; Ta -1.59 0.92 -2.19; Ta 1.53 2.67 0.31; Ta 3.07 -0.01 0.31; Ta 1.55 -2.66 0.31; Ta -1.53 2.67 0.31; Ta -1.55 -2.66 0.31; Ta -3.07 -0.01 0.31; Ta 1.53 0.88 2.79; Ta -1.53 0.88 2.79; Ta 0.00 -1.76 2.79"}}, "on the C site": {"solution energy, eV": {"against pure C": {"r²SCAN": 9.83, "PBEsol": 9.33, "RPBE": 9.48, "optB86b-vdW": 9.26}, "Ta-rich": {"r²SCAN": 7.64, "PBEsol": 7.33, "RPBE": 7.5, "optB86b-vdW": 7.27}, "C-rich": {"r²SCAN": 9.83, "PBEsol": 9.33, "RPBE": 9.48, "optB86b-vdW": 9.26}}, "agreement": "r²SCAN, PBEsol, RPBE and optB86b-vdW put its value against pure C from 9.26 to 9.83 eV, a spread of 6% of r²SCAN's value.", "in r²SCAN": {"guest's nearest atoms' distances, Å": {"Ta": [2.51, 2.51, 2.51, 2.51, 2.51, 2.51], "C": [3.14, 3.14, 3.14, 3.14, 3.14, 3.14]}, "guest's Bader charge, e": -0.73, "guest's Bader volume, Å³": 16.9, "guest's moment, μB": 0.0, "relaxation volume, Å³": 18.1, "those distances in the perfect crystal, Å": {"Ta": [2.19, 2.19, 2.19, 2.19, 2.19, 2.19]}, "guest's distance from the site, Å": 0.0, "largest move of a host atom, Å": 0.33, "strain energy of the fixed cell, eV": 0.19, "atoms around the guest (x y z from it, Å)": "Ta 0.00 -2.06 -1.44; Ta 1.79 1.03 -1.44; Ta -1.79 -1.03 1.44; Ta -1.79 1.03 -1.44; Ta 1.79 -1.03 1.44; Ta 0.00 2.06 1.44; C 1.57 -2.72 0.00; C 3.14 0.00 0.00; C -1.57 -2.72 0.00; C -3.14 0.00 0.00; C -1.57 2.72 0.00; C 1.57 2.72 0.00"}}, "added, as an interstitial": {"solution energy, eV": {"r²SCAN": 8.81, "PBEsol": 8.09, "RPBE": 8.51, "optB86b-vdW": 8.09}, "agreement": "r²SCAN, PBEsol, RPBE and optB86b-vdW put it from 8.09 to 8.81 eV, a spread of 8% of r²SCAN's value.", "in r²SCAN": {"form": "The guest is on a site of C, 0.21 Å from its centre. An atom of C (2.6 Å from the guest) lies off the sites, 2.21 Å from an atom of Ta.", "guest's nearest atoms' distances, Å": {"Ta": [2.46, 2.46, 2.46, 2.54, 2.54, 2.54], "C": [2.59, 3.15, 3.15, 3.15, 3.15, 3.15, 3.15]}, "guest's Bader charge, e": -0.62, "guest's Bader volume, Å³": 16.1, "guest's moment, μB": 0.0, "relaxation volume, Å³": 20.4, "atoms around the guest (x y z from it, Å)": "Ta -1.84 -1.06 1.24; Ta 1.84 -1.06 1.24; Ta 0.00 2.13 1.24; Ta 1.71 0.99 -1.60; Ta -1.71 0.99 -1.60; Ta 0.00 -1.97 -1.60; C 0.00 0.00 -2.59; C 1.58 2.72 -0.20; C 3.14 0.00 -0.20; C -1.58 2.72 -0.20; C -3.14 0.00 -0.20; C 1.57 -2.72 -0.20; C -1.57 -2.72 -0.20", "strain energy of the fixed cell, eV": 0.24}}}, "compared": {"Ta-rich": {"lowest of these sites": {"r²SCAN": "Ta site", "PBEsol": "Ta site", "RPBE": "Ta site", "optB86b-vdW": "Ta site"}, "each route's highest saddle over the guest on its lowest site, eV": {"as an interstitial": {"r²SCAN": 8.62, "PBEsol": 7.85, "RPBE": 8.03, "optB86b-vdW": 7.87}, "by Ta vacancies": {"r²SCAN": 8.25, "PBEsol": 7.88, "RPBE": 7.65, "optB86b-vdW": 7.79}}, "lowest of these routes": {"r²SCAN": "by Ta vacancies", "PBEsol": "as an interstitial", "RPBE": "by Ta vacancies", "optB86b-vdW": "by Ta vacancies"}}, "C-rich": {"lowest of these sites": {"r²SCAN": "Ta site", "PBEsol": "Ta site", "RPBE": "Ta site", "optB86b-vdW": "Ta site"}, "each route's highest saddle over the guest on its lowest site, eV": {"as an interstitial": {"r²SCAN": 9.72, "PBEsol": 8.85, "RPBE": 9.02, "optB86b-vdW": 8.87}, "by Ta vacancies": {"r²SCAN": 7.15, "PBEsol": 6.88, "RPBE": 6.66, "optB86b-vdW": 6.8}}, "lowest of these routes": {"r²SCAN": "by Ta vacancies", "PBEsol": "by Ta vacancies", "RPBE": "by Ta vacancies", "optB86b-vdW": "by Ta vacancies"}}}, "notes_on_the_results": {"doubts": ["The route by Ta vacancies has doubts, which its own record lists."]}, "run_times": ["r²SCAN relaxation of the perfect supercell, in our DFT code (108 atoms): 64 s on 16 vCPUs (AMD EPYC).", "r²SCAN single points at the full cutoff, on the fine mesh with a search for lower electronic states, and on the coarse mesh, in our DFT code (108 atoms): 641 s on 16 vCPUs (AMD EPYC).", "single points in PBEsol, RPBE, optB86b-vdW, in our DFT code (108 atoms): 114 s on 8 vCPUs (AMD EPYC).", "relaxations of a reference crystal or molecule in each functional, in our DFT code, 8 runs (1 to 8 atoms): 4 to 23 s each on 8 vCPUs (AMD EPYC, AMD EPYC 9755, Intel Xeon 6975P-C).", "a search for single sites' forms with the learned potential PET-OMat-S 1.0, which only proposes structures, 2 runs (108 atoms): 45 to 65 s each on 4 vCPUs (Intel Xeon).", "r²SCAN relaxations of one site, in our DFT code, 2 runs (108 atoms): 82 to 113 s each on 8 vCPUs (AMD EPYC 9755).", "r²SCAN single points at the full cutoff, on the fine mesh with a search for lower electronic states, and on the coarse mesh, in our DFT code, 8 runs (108 to 109 atoms): 27 to 42 s each on one H100.", "single points in PBEsol, RPBE, optB86b-vdW, in our DFT code, 3 runs (108 to 109 atoms): 11 to 28 s each on one H100.", "a search for forms and paths with the learned potential PET-OMat-S 1.0, which only proposes structures, 2 runs (109 atoms): 1,320 to 1,375 s each on 8 vCPUs (AMD EPYC, Intel Xeon).", "a stretch of the search for the lowest path, which is many r²SCAN relaxations and elastic bands, in our DFT code, 2 runs (109 atoms): 197 to 349 s each on one H100.", "a search for forms and paths with the learned potential PET-MAD-S 1.6, which only proposes structures (109 atoms): 3,980 s on 8 vCPUs (AMD EPYC)."]}